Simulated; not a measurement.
{"formula": "CsTiS2", "space_group": "Ama2", "property": "effective masses", "method": {"name": "r²SCAN+rVV10 without spin–orbit coupling or phonons, as the bare bands' conductivity masses, averaged over each edge's carriers at 300 K", "program": "The DFT code and BoltzTraP2 26.3.1", "known_error": "We have no test on magnets or on bands as narrow as its holes', whose masses depend strongly on the functional, and whose real carriers often hop as small polarons."}, "notes": ["A carrier's mass is the harmonic mean over directions.", "The distance to the next band is the least at one k-point, among the states within 0.1 eV of the edge.", "The moments are held in their order, which a real crystal may have lost at 300 K. Another order, even of nearly the same energy, can halve or double a heavy mass.", "Values are capped at 50 mₑ. A heavier mass is only rough, and the interpolation's noise can make it far too light.", "The remaining notes are on the crystal's structure and ground state.", "Without a U, the gap in r²SCAN+rVV10 of a compound with moments on an open d shell can be several times too narrow.", "r²SCAN+rVV10 can choose the wrong magnetic order, or give one to a crystal that really has none."], "caution": "Some of these results are doubtful; see the notes after them.", "structure": {"cell": {"a": 5.964, "b": 12.898, "c": 7.219}, "sites": [["Cs", "4b", 0.25, 0.1942, 0], ["Ti", "4a", 0, 0, 0.3813], ["S", "4b", 0.25, 0.1086, 0.538], ["S", "4b", 0.25, 0.4094, 0.694]], "relaxed_in": "r²SCAN+rVV10", "starting_structure": "a calculated one from the Alexandria database"}, "values": {"electron_mass_mₑ": 1.9, "electron_masses_by_direction_mₑ": {"along a": 0.65, "along c": 22, "along b": "over 50"}, "electron_density_of_states_mass_mₑ": 4.1, "effective_density_of_conduction_states_at_300_K_per_cm3": 2.1e+20, "distance_to_the_next_conduction_band_of_its_spin_eV": 0.11, "hole_mass_mₑ": 8.7, "hole_masses_by_direction_mₑ": {"along a": 3.0, "along c": "over 50", "along b": "over 50"}, "hole_density_of_states_mass_mₑ": 13, "effective_density_of_valence_states_at_300_K_per_cm3": 1.2e+21, "distance_to_the_next_valence_band_of_its_spin_eV": 0.0}, "ground_state": {"method": "r²SCAN+rVV10", "program": "dft", "energy_above_hull_meV_per_atom": 87, "magnetic_order": "antiferromagnetic", "kind_of_order_is_decided_in_this_method": false}, "notes_on_the_results": {"notes": ["Electrons: 0.65 mₑ along a, 21.5 along c and 7000 along b, with a harmonic mean of 1.89. Their density-of-states mass, with all bands and valleys, is 4.09 mₑ. At the edge's own wavevector, the next band of its spin lies 0.25 eV higher. Among the states within 0.1 eV of the edge, that vertical distance falls to about 0.11 eV.", "Holes: 3.02 mₑ along a, 80 along c and 2100 along b, with a harmonic mean of 8.72. Their density-of-states mass, with all bands and valleys, is 13.1 mₑ. At the edge's own wavevector, the next band of its spin lies 0.09 eV lower. Among the states within 0.1 eV of the edge, that vertical distance falls to zero.", "The gap of these bands, 0.89 eV, is well under HSE06's, 1.89, but HSE06 can overstate the gaps of such compounds, so either may be the nearer.", "The magnetic cell is twice as large as the crystal's primitive cell. That folds the bands, so the next band can be the same one, brought from another wavevector.", "The remaining notes are on the crystal's structure and ground state.", "The magnetic order is undecided, since the lowest states are too close to rank with confidence."]}, "run_times": {"this_property": ["r²SCAN+rVV10 single point with band energies, 7 runs (16 atoms, 80 k-points, spin-polarised): from 14 s (bands at 1 k-point) to 2.0 min (bands at 320 k-points) on 16 vCPUs, summing to 7.2 min.", "BoltzTraP2, band interpolation and Boltzmann transport (16 atoms, 12 bands, 442 irreducible k-points): 12 s on 4 vCPUs (AMD EPYC).", "Together these used 1.9 vCPU-hours."]}}